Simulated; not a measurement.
{"formula": "YRhCu4", "space_group": "F-43m", "property": "plasma frequency and Fermi velocity", "method": {"name": "r²SCAN", "program": "The DFT code and BoltzTraP2 26.3.1", "known_error": "In our tests on 28 metals, its plasma frequencies missed the measured ones by 13% in the median and were mostly too high, most of all in the magnets Fe and FeSn, at 1.7 and 2.6 times the measured."}, "notes": ["BoltzTraP2 interpolated the bands from 511 irreducible k-points. The sums over the Fermi surface are at 300 K, without spin–orbit coupling. The plasma frequency is Drude's, unscreened. All electrons are taken to have one mean free path λ, which isn't calculated. Correlations that make electrons heavier are left out."], "values": {"plasma_frequency_eV": 3.76, "rms_fermi_velocity_1e5_m_per_s": 3.68, "resistivity_times_mean_free_path_1e-16_ohm_m2": 14.3}, "structure": {"cell": {"a": 6.973}, "sites": [["Y", "4a", 0, 0, 0], ["Rh", "4c", 0.25, 0.25, 0.25], ["Cu", "16e", 0.6239, 0.6239, 0.6239]], "relaxed_in": "r²SCAN", "starting_structure": "a calculated one from the Alexandria database"}, "ground_state": {"method": "r²SCAN", "program": "dft", "energy_above_hull_meV_per_atom": 57, "magnetic_order": "none"}, "notes_on_the_results": {"notes": ["On their own k-mesh, these sums have 0.57 states per eV and atom at the Fermi level.", "The remaining notes are on the crystal's structure and ground state.", "The crystal lies 57 meV per atom above another structure of this formula, one built by analogy with a form of LaNi₄Rh, in space group Cmmm."]}, "run_times": {"this_property": ["r²SCAN single point with band energies, 6 runs (6 atoms, 8×8×8 k-mesh): from 14 s (bands at 45 k-points) to 50 s (bands at 320 k-points) on 4 vCPUs (Intel Xeon), summing to 3.3 min.", "r²SCAN single point with band energies (6 atoms, 8×8×8 k-mesh, bands at 511 k-points): 27 s on 16 vCPUs (Intel Xeon).", "BoltzTraP2, band interpolation and Boltzmann transport, 4 runs (6 atoms, 4 bands): from 6 s (45 irreducible k-points) to 10 s (511 irreducible k-points) on 4 vCPUs (AMD EPYC), summing to 29 s.", "Together these used 22 vCPU-minutes."]}}